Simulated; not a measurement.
{"formula": "C10H14CdN4O4", "space_group": "P-1", "property": "spin–orbit splittings at the band edges", "method": {"name": "r²SCAN with spin–orbit coupling", "program": "dft", "known_error": "In our tests on 11 semiconductors with no atom heavier than tellurium, r²SCAN's split-off energies were typically 5% under the measured ones (in Carrier and Wei, arXiv:cond-mat/0403409), while its gaps are usually too narrow, and its spin splittings have had only one test against measurement (Sakano et al., arXiv:1205.3005)."}, "notes": ["The bands, and so the gap, were made self-consistent with spin–orbit coupling, with no atom moved.", "The crystal has an inversion, which with time reversal keeps every level twofold, so no band's spins are split.", "Coordinates of k are in the reciprocal axes of the conventional cell.", "The remaining notes are on the crystal's structure and ground state.", "The gap in r²SCAN+rVV10 is typically 20 to 30% too narrow, by our tests."], "values": {"r²SCAN_gap_without_the_coupling_eV": 4.88, "r²SCAN_gap_with_the_coupling_eV": 4.88, "valence_top_at": "near k = (0.5, 0.29, −0.33)", "conduction_bottom_at": "zone-boundary point k = (0, 0.5, 0.5)", "valence_spin_splitting_meV": 0, "valence_spin_splitting_coefficient_α_eV_Å": 0, "conduction_spin_splitting_meV": 0, "conduction_spin_splitting_coefficient_α_eV_Å": 0}, "structure": {"cell": {"a": 5.13, "b": 7.584, "c": 8.948, "alpha": 67.68, "beta": 89.49, "gamma": 73.84}, "sites": [["Cd", "1a", 0, 0, 0], ["C", "2i", -0.0058, 0.6474, 0.6953], ["C", "2i", 0.0896, 0.7784, 0.7394], ["C", "2i", 0.2041, 0.3964, 0.2026], ["C", "2i", 0.4417, 0.7821, 0.3828], ["C", "2i", 0.4262, 0.1933, 0.7724], ["O", "2i", 0.1981, 0.1615, 0.7783], ["O", "2i", 0.4507, 0.7899, 0.1129], ["N", "2i", 0.041, 0.1883, 0.1397], ["N", "2i", 0.2195, 0.2948, 0.1069], ["H", "2i", 0.058, 0.5924, 0.6022], ["H", "2i", 0.2404, 0.8531, 0.6898], ["H", "2i", 0.2346, 0.7749, 0.3703], ["H", "2i", 0.328, 0.4944, 0.19], ["H", "2i", 0.3488, 0.2807, 0.0192], ["H", "2i", 0.4406, 0.9055, 0.4175], ["H", "2i", 0.4333, 0.354, 0.5199]], "relaxed_in": "r²SCAN+rVV10", "starting_structure": "a measured one from the Crystallography Open Database"}, "ground_state": {"method": "r²SCAN+rVV10", "program": "dft", "energy_above_hull_meV_per_atom": 172, "magnetic_order": "none"}, "notes_on_the_results": {"notes": ["Without the coupling, neither edge is a threefold level that lies clear of the other bands, so no split-off energy is given.", "The remaining notes are on the crystal's structure and ground state.", "Its volume ends 8% smaller than in the measured structure from which it began. The calculation leaves out thermal and zero-point expansion."]}, "run_times": {"this_property": ["r²SCAN single point, 2 runs (33 atoms): 5 s (36 k-points) and 12 s (140 k-points) on 16 vCPUs (AMD EPYC).", "r²SCAN single point with band energies, 3 runs (33 atoms, 36 k-points): from 9 s (bands at 15 k-points) to 17 s (bands at 46 k-points) on 16 vCPUs (AMD EPYC), summing to 39 s.", "r²SCAN+SOC single point with band energies (33 atoms, 36 k-points, with a search for the band edges over many further k-points): 17 s on 16 vCPUs (AMD EPYC).", "Together these used 19 vCPU-minutes."]}}